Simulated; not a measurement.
{"formula": "InGa2CrS6", "space_group": "C2/c", "property": "band gap", "method": {"name": "HSE06, without phonons or spin–orbit coupling", "program": "dft", "known_error": "In our tests on 44 magnetic insulators of 3d metals, HSE06 missed the measured gap, mostly an edge of absorption, by 0.7 eV on average, and was usually too wide."}, "notes": ["Whether the gap is direct is judged in the zone of the magnetic cell, which is twice as large as the crystal's primitive cell and folds its bands.", "HSE06 can open a false gap in a magnetic chalcogenide, pnictide or intermetallic compound of V, Cr, Fe, Co or Ni that is really a metal, or make a real gap far too wide: in one of our tests three times the measured one.", "HSE06 with spin–orbit coupling isn't set up here for magnets.", "Spin–orbit coupling, which is left out, may change this gap.", "The remaining notes are on the crystal's structure and ground state.", "r²SCAN can choose the wrong magnetic order, or give one to a crystal that really has none."], "structure": {"cell": {"a": 11.912, "b": 10.943, "c": 6.369, "beta": 101.62}, "sites": [["In", "4e", 0, 0.2309, 0.25], ["Ga", "8f", 0.191, 0.0947, 0.8001], ["Cr", "4e", 0, 0.5887, 0.25], ["S", "8f", 0.1086, 0.4201, 0.1161], ["S", "8f", 0.1262, 0.2677, 0.6232], ["S", "8f", 0.132, 0.0765, 0.1128]], "relaxed_in": "r²SCAN", "starting_structure": "a calculated one from the Alexandria database"}, "values": {"band_gap_eV": 2.06, "gap_type": "indirect, but nearly direct", "least_direct_gap_eV": 2.08, "band_gap_with_spin_orbit_eV": null}, "ground_state": {"method": "r²SCAN", "program": "dft", "energy_above_hull_meV_per_atom": 48, "band_gap_eV": 1.35, "magnetic_order": "antiferromagnetic"}, "run_times": {"this_property": ["HSE06 single point with band energies (40 atoms, 12 k-points, bands at 11 k-points, spin-polarised): 2.3 min on 32 vCPUs (AMD EPYC)."]}}